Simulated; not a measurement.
{"formula": "MgRhCuIn", "space_group": "F-43m", "property": "optical response and colour of a metal", "method": {"name": "r²SCAN", "program": "dft", "known_error": "In our tests on 21 metals, its reflectance near 633 nm missed the measured one by 4 percentage points in the median, but by 19 to 28 in copper, TiN and AuAl₂, and in an earlier test by 38 in VN."}, "notes": ["The spectrum is that of independent particles, without local fields or spin–orbit coupling. The free electrons' damping isn't calculated, but taken as 0.1 eV. The transitions between bands are smeared by 0.1 eV, and their lifetimes, which would smooth peaks and dips, are left out.", "A reflectance is a flat surface's at normal incidence, and the colour is that of its mirror reflection in daylight. They and ε are means over polarisations. The film is free-standing and has that mean ε, and the sunlight is AM1.5G. The sphere is far smaller than the wavelength, and a value for a range is a mean over photon energy. The dip is the lowest clear local minimum from 390 to 750 nm, and its place is only rough.", "r²SCAN puts the filled d bands of Cu too high, so any transitions from them begin too low, in a true metal by some tenths of an eV.", "The lowest plasmon is taken as the first energy at which ε₁ rises through zero with an ε₂ under 2, or under 5 if that zero is sharp. The strongest peak of energy loss can lie far higher. Over 8 eV ε₁ often grazes zero, so the plasmon can be many eV wide, and another zero could have counted. Its energy hasn't been tested against measurement."], "structure": {"cell": {"a": 6.304}, "sites": [["Mg", "4a", 0, 0, 0], ["Rh", "4c", 0.25, 0.25, 0.25], ["Cu", "4d", 0.75, 0.75, 0.75], ["In", "4b", 0.5, 0.5, 0.5]], "relaxed_in": "r²SCAN", "starting_structure": "a calculated one from the Open Quantum Materials Database"}, "values": {"unscreened_plasma_energy_of_free_electrons_eV": 7.08, "lowest_plasmon_eV": 12.68, "interband_onset_eV": null, "reflectance_percent": {"450 nm": 35, "550 nm": 47, "633 nm": 55, "650 nm": 57}, "permittivity_at_633_nm": {"ε1": -5.0, "ε2": 8.3}, "dip_in_reflectance": {"wavelength_nm": 480, "reflectance_percent": 34}, "interband_ε2": {"0.5 eV": 53, "0.75 eV": 18, "1 eV": 6.6, "1.25 eV": 3.6, "1.5 eV": 4.8, "2 eV": 7.7, "3 eV": 11, "5 eV": 6.6}, "plasmonic_quality_−ε1/ε2_at_633_nm": 0.6, "colour_CIELAB": {"L*": 74, "a*": 6, "b*": 13, "C*": 14}, "sunlight_absorbed_by_an_opaque_piece_percent": 32, "daylight_through_a_10_nm_film_percent": 48, "absorption_of_a_small_sphere_in_water_um2_per_um3": {"400 to 700 nm": 26, "700 to 1350 nm": 5.6}, "mean_interband_ε2_from_800_to_2500_nm": 13}, "ground_state": {"method": "r²SCAN", "program": "dft", "energy_above_hull_meV_per_atom": 61, "magnetic_order": "none"}, "notes_on_the_results": {"notes": ["The mean ε₁ first rises through zero at 2.48 eV, but with an ε₂ of 7.0 that is too damped to count as a plasmon. The lowest zero that is sharp, or has little loss, is the plasmon at 12.68 eV.", "Up to 8 eV, the mean ε₂ of the transitions between bands has local peaks of 12 at 3.2 eV and 8.1 at 6.2 eV. It is already over 1 at 0.3 eV, the lowest energy that is looked at, so no onset is given. A clear window, in which it stays under 1 just above the plasmon, is looked for only where the plasmon lies under 5 eV.", "Between 0.5 and 5 eV, a small sphere of it in water absorbs with its most prominent peak at 2.32 eV, where its cross-section for each volume is 33 μm² per μm³ and ε is −1.9 + 7.1i. By 5 eV that cross-section has risen further, to 68. The sphere's plasmon needs ε₁ near −3.5 and a small ε₂."]}, "run_times": {"this_property": ["r²SCAN single point with independent-particle optics (4 atoms, 1,024 k-points, 56 bands, k·p interpolation between the k-points): 28 s on 4 vCPUs (AMD EPYC)."]}}